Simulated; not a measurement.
{"series": "On InF₃(01-12), one In atom takes 3 of an anionic ligand in exchange for the surface's halide", "what_changes": "the ligand", "about": "These values are gathered from the members' own records, and the series may have further members that aren't given here. A pair of members is compared in the methods that have both. The methods disagree on it if two put it in opposite orders, each by more than any stated margin, and it's otherwise too close to tell if one is within that margin. Signs are counted likewise. A percentage is null where the mean size is within the margin. Agreement between methods doesn't show that they're right.", "quantities": [{"quantity": "the energy to take up the last ligand from its acid, in eV", "methods_and_checks": ["A model of a step in thermal atomic layer etching. Materials and reagents are varied systematically, so this pair needn't be a known or workable etch. Each value is the energy of its equation's right side less the left, so a large positive one is a very unfavourable step. What isn't in square brackets is a gas. Each gas is the one written molecule, though some would condense or form dimers, as those of Al and Ga do strongly. Plane-wave PAW DFT, with no zero-point terms. Learned potentials proposed the structures, r²SCAN+rVV10 converged them, and any other method is a single point on those. RPBE has no dispersion term, so can put a state that dispersion binds, as it does a large adsorbed molecule, far too high. This sort missed our check against the temperatures at which chlorosilanes and TiCl₄ begin to etch fluoride powders, which tests only an order. Over 17 cases, the energy of an atom's whole removal from one flat face in r²SCAN+rVV10 put 28 of 38 like pairs (74%) in the measured order, where the mark was 75% and chance gives 50%. Those cases rest on seven slabs, and no other ligand or sort of surface was tested. With two or more ligands on the atom, one search alone can miss a far lower form. "], "members": [{"member": "Br", "note": "[In with 2 Br] + HBr → [In with 3 Br] + HF. With 3 Br, 1 Br lies under the surface, and no way there was calculated. So that state's energy isn't that of binding on top. By a learned potential, the surface with 3 Br on its In atom and 3 F fewer is metastable by about 0.5 eV.", "r²SCAN+rVV10": 0.02, "HSE06-D3(BJ)": -0.17, "rev-vdW-DF2": -0.03, "RPBE": 0.18, "ωB97M-V": -0.03}, {"member": "CF₃COO", "note": "[In with 2 CF₃COO] + CF₃COOH → [In with 3 CF₃COO] + HF. By a learned potential, the surface with 3 CF₃COO on its In atom and 3 F fewer is metastable by about 1.0 eV.", "r²SCAN+rVV10": 0.27, "HSE06-D3(BJ)": 0.56, "rev-vdW-DF2": 0.46, "RPBE": 1.5, "ωB97M-V": 0.26}, {"member": "CH₃", "note": "[In with 2 CH₃] + CH₄ → [In with 3 CH₃] + HF. With 2 CH₃, a ligand is mainly bonded to a neighbouring In atom. With 3 CH₃, 1 CH₃ lies under the surface, and no way there was calculated. So that state's energy isn't that of binding on top. With 3 CH₃, a ligand is mainly bonded to a neighbouring In atom. By a learned potential, the surface with 3 CH₃ on its In atom and 3 F fewer is metastable by about 2.4 eV.", "r²SCAN+rVV10": 2.04, "HSE06-D3(BJ)": 1.8, "rev-vdW-DF2": 1.85, "RPBE": 1.91, "ωB97M-V": 1.97}, {"member": "Cl", "note": "[In with 2 Cl] + HCl → [In with 3 Cl] + HF. With 3 Cl, 1 Cl lies under the surface, and no way there was calculated. So that state's energy isn't that of binding on top. By a learned potential, the surface with 3 Cl on its In atom and 3 F fewer is metastable by about 0.4 eV.", "r²SCAN+rVV10": 0.1, "HSE06-D3(BJ)": -0.03, "rev-vdW-DF2": 0.05, "RPBE": 0.27, "ωB97M-V": 0.05}, {"member": "C₂H₅", "note": "[In with 2 C₂H₅] + C₂H₆ → [In with 3 C₂H₅] + HF. With 2 C₂H₅, 1 of the surface's own F has gone to a new site, and that state's energy includes this, on which the methods can differ much. With 2 C₂H₅, a ligand is mainly bonded to a neighbouring In atom. With 3 C₂H₅, the In atom has moved 3.3 Å from its site, and is already partly removed. With 3 C₂H₅, a ligand is mainly bonded to a neighbouring In atom. By a learned potential, the surface with 2 C₂H₅ on its In atom and 2 F fewer is metastable by about 1.5 eV.", "r²SCAN+rVV10": 2.23, "HSE06-D3(BJ)": 2.11, "rev-vdW-DF2": 2.08, "RPBE": 2.67, "ωB97M-V": 2.06}, {"member": "H", "note": "[In with 2 H] + H₂ → [In with 3 H] + HF. With 2 H, a ligand is mainly bonded to a neighbouring In atom. With 3 H, a ligand is mainly bonded to a neighbouring In atom. By a learned potential, the surface with 3 H on its In atom and 3 F fewer is metastable by about 1.8 eV.", "r²SCAN+rVV10": 1.17, "HSE06-D3(BJ)": 0.9, "rev-vdW-DF2": 0.93, "RPBE": 0.73, "ωB97M-V": 1.11}, {"member": "HCOO", "note": "[In with 2 HCOO] + HCOOH → [In with 3 HCOO] + HF. By a learned potential, the surface with 3 HCOO on its In atom and 3 F fewer is metastable by about 0.7 eV.", "r²SCAN+rVV10": 0.1, "HSE06-D3(BJ)": 0.11, "rev-vdW-DF2": 0.13, "RPBE": 0.58, "ωB97M-V": 0.1}, {"member": "I", "note": "[In with 2 I] + HI → [In with 3 I] + HF. With 3 I, 1 of the surface's own F has gone to a new site, and that state's energy includes this, on which the methods can differ much. By a learned potential, the surface with 3 I on its In atom and 3 F fewer is metastable by about 0.8 eV.", "r²SCAN+rVV10": 0.05, "HSE06-D3(BJ)": -0.01, "rev-vdW-DF2": 0.1, "RPBE": 0.54, "ωB97M-V": 0.06}, {"member": "Me₂amd", "note": "[In with 2 Me₂amd] + H(Me₂amd) → [In with 3 Me₂amd] + HF. With 2 Me₂amd, 2 of the surface's own F have gone to new sites, and that state's energy includes this, on which the methods can differ much. With 3 Me₂amd, the In atom has moved 2.1 Å from its site, and is already partly removed. Me₂amd is N,N'-dimethylacetamidinate. By a learned potential, the surface with 2 Me₂amd on its In atom and 2 F fewer is metastable by about 1.2 eV. Its own record lists a doubt.", "r²SCAN+rVV10": 0.45, "HSE06-D3(BJ)": 0.24, "rev-vdW-DF2": 0.28, "RPBE": 0.95}, {"member": "NMe₂", "note": "[In with 2 NMe₂] + HNMe₂ → [In with 3 NMe₂] + HF. With 3 NMe₂, the In atom has moved 2.3 Å from its site, and is already partly removed. NMe₂ is dimethylamide. By a learned potential, the surface with 3 NMe₂ on its In atom and 3 F fewer is metastable by about 1.0 eV.", "r²SCAN+rVV10": 0.98, "HSE06-D3(BJ)": 0.91, "rev-vdW-DF2": 0.6, "RPBE": 0.92, "ωB97M-V": 0.87}, {"member": "OCH₃", "note": "[In with 2 OCH₃] + CH₃OH → [In with 3 OCH₃] + HF.", "r²SCAN+rVV10": 0.32, "HSE06-D3(BJ)": 0.29, "rev-vdW-DF2": 0.29, "RPBE": 0.71, "ωB97M-V": 0.27}, {"member": "OH", "note": "[In with 2 OH] + H₂O → [In with 3 OH] + HF. With 2 OH, 1 OH lies under the surface, and no way there was calculated. So that state's energy isn't that of binding on top. With 3 OH, 1 OH lies under the surface, and no way there was calculated. So that state's energy isn't that of binding on top.", "r²SCAN+rVV10": 0.12, "HSE06-D3(BJ)": 0.06, "rev-vdW-DF2": 0.05, "RPBE": 0.17, "ωB97M-V": 0.1}, {"member": "OiPr", "note": "[In with 2 OiPr] + iPrOH → [In with 3 OiPr] + HF. OiPr is isopropoxide. By a learned potential, the surface with 3 OiPr on its In atom and 3 F fewer is metastable by about 0.6 eV.", "r²SCAN+rVV10": 0.59, "HSE06-D3(BJ)": 0.59, "rev-vdW-DF2": 0.54, "RPBE": 1.36, "ωB97M-V": 0.52}, {"member": "SCH₃", "note": "[In with 2 SCH₃] + CH₃SH → [In with 3 SCH₃] + HF. With 3 SCH₃, a ligand is mainly bonded to a neighbouring In atom. By a learned potential, the surface with 3 SCH₃ on its In atom and 3 F fewer is metastable by about 0.6 eV.", "r²SCAN+rVV10": 0.44, "HSE06-D3(BJ)": 0.23, "rev-vdW-DF2": 0.31, "RPBE": 0.74, "ωB97M-V": 0.44}, {"member": "acac", "note": "[In with 2 acac] + Hacac → [In with 3 acac] + HF. With 2 acac, 1 of the surface's own F has gone to a new site, and that state's energy includes this, on which the methods can differ much. With 3 acac, 2 of the surface's own F have gone to new sites, and that state's energy includes this, on which the methods can differ much. acac is acetylacetonate. By a learned potential, the surface with 3 acac on its In atom and 3 F fewer is metastable by about 0.8 eV. Its own record lists a doubt.", "r²SCAN+rVV10": 0.65, "HSE06-D3(BJ)": 0.61, "rev-vdW-DF2": 0.59, "RPBE": 1.23, "ωB97M-V": 0.48}, {"member": "acnac", "note": "[In with 2 acnac] + Hacnac → [In with 3 acnac] + HF. With 2 acnac, 1 of the surface's own F has gone to a new site, and that state's energy includes this, on which the methods can differ much. With 3 acnac, 3 of the surface's own F have gone to new sites, and that state's energy includes this, on which the methods can differ much. acnac is 4-iminopent-2-en-2-olate. By a learned potential, the surface with 3 acnac on its In atom and 3 F fewer is metastable by about 0.8 eV. Its own record lists a doubt.", "r²SCAN+rVV10": 0.66, "HSE06-D3(BJ)": 0.56, "rev-vdW-DF2": 0.65, "RPBE": 2.22, "ωB97M-V": 0.46}, {"member": "dmae", "note": "[In with 2 dmae] + Hdmae → [In with 3 dmae] + HF. With 2 dmae, 1 of the surface's own F has gone to a new site, and that state's energy includes this, on which the methods can differ much. With 3 dmae, 1 of the surface's own F has gone to a new site, and that state's energy includes this, on which the methods can differ much. dmae is 2-dimethylaminoethoxide. Its own record lists a doubt.", "r²SCAN+rVV10": 0.35, "HSE06-D3(BJ)": 0.3, "rev-vdW-DF2": 0.34, "RPBE": 1.29, "ωB97M-V": 0.26}, {"member": "hfac", "note": "[In with 2 hfac] + Hhfac → [In with 3 hfac] + HF. With 2 hfac, 1 of the surface's own F has gone to a new site, and that state's energy includes this, on which the methods can differ much. With 3 hfac, the In atom has moved 5.3 Å from its site, and is already partly removed. hfac is hexafluoroacetylacetonate. By a learned potential, the surface with 2 hfac on its In atom and 2 F fewer is metastable by about 1.0 eV. Its own record lists a doubt.", "r²SCAN+rVV10": 0.35, "HSE06-D3(BJ)": 0.88, "rev-vdW-DF2": 0.61, "RPBE": 1.95, "ωB97M-V": 0.32}, {"member": "tfac", "note": "[In with 2 tfac] + Htfac → [In with 3 tfac] + HF. With 2 tfac, 1 of the surface's own F has gone to a new site, and that state's energy includes this, on which the methods can differ much. With 3 tfac, the In atom has moved 5.3 Å from its site, and is already partly removed. tfac is trifluoroacetylacetonate. By a learned potential, the surface with 3 tfac on its In atom and 3 F fewer is metastable by about 0.4 eV. Its own record lists a doubt.", "r²SCAN+rVV10": 0.46, "HSE06-D3(BJ)": 0.8, "rev-vdW-DF2": 0.56, "RPBE": 1.59}]}, {"quantity": "the energy for the atom to leave with its ligands, in eV", "methods_and_checks": ["A model of a step in thermal atomic layer etching. Materials and reagents are varied systematically, so this pair needn't be a known or workable etch. Each value is the energy of its equation's right side less the left, so a large positive one is a very unfavourable step. What isn't in square brackets is a gas. Each gas is the one written molecule, though some would condense or form dimers, as those of Al and Ga do strongly. Plane-wave PAW DFT, with no zero-point terms. Learned potentials proposed the structures, r²SCAN+rVV10 converged them, and any other method is a single point on those. RPBE has no dispersion term, so can put a state that dispersion binds, as it does a large adsorbed molecule, far too high. This sort missed our check against the temperatures at which chlorosilanes and TiCl₄ begin to etch fluoride powders, which tests only an order. Over 17 cases, the energy of an atom's whole removal from one flat face in r²SCAN+rVV10 put 28 of 38 like pairs (74%) in the measured order, where the mark was 75% and chance gives 50%. Those cases rest on seven slabs, and no other ligand or sort of surface was tested. With two or more ligands on the atom, one search alone can miss a far lower form. "], "members": [{"member": "Br", "note": "[In with 3 Br] → [vacancy] + InBr₃. With 3 Br, 1 Br lies under the surface, and no way there was calculated. So that state's energy isn't that of binding on top. By a learned potential, the surface with 3 Br on its In atom and 3 F fewer is metastable by about 0.5 eV.", "r²SCAN+rVV10": 2.89, "HSE06-D3(BJ)": 2.64, "rev-vdW-DF2": 2.14, "RPBE": 0.23, "ωB97M-V": 2.73}, {"member": "CF₃COO", "note": "[In with 3 CF₃COO] → [vacancy] + In(CF₃COO)₃. By a learned potential, the surface with 3 CF₃COO on its In atom and 3 F fewer is metastable by about 1.0 eV.", "r²SCAN+rVV10": 3.98, "HSE06-D3(BJ)": 3.2, "rev-vdW-DF2": 2.79, "RPBE": -0.33, "ωB97M-V": 3.89}, {"member": "CH₃", "note": "[In with 3 CH₃] → [vacancy] + In(CH₃)₃. With 3 CH₃, 1 CH₃ lies under the surface, and no way there was calculated. So that state's energy isn't that of binding on top. With 3 CH₃, a ligand is mainly bonded to a neighbouring In atom. By a learned potential, the surface with 3 CH₃ on its In atom and 3 F fewer is metastable by about 2.4 eV.", "r²SCAN+rVV10": 2.04, "HSE06-D3(BJ)": 1.66, "rev-vdW-DF2": 1.56, "ωB97M-V": 1.78}, {"member": "Cl", "note": "[In with 3 Cl] → [vacancy] + InCl₃. With 3 Cl, 1 Cl lies under the surface, and no way there was calculated. So that state's energy isn't that of binding on top. By a learned potential, the surface with 3 Cl on its In atom and 3 F fewer is metastable by about 0.4 eV.", "r²SCAN+rVV10": 3.2, "HSE06-D3(BJ)": 2.87, "rev-vdW-DF2": 2.42, "RPBE": 0.58, "ωB97M-V": 3.04}, {"member": "C₂H₅", "note": "[In with 3 C₂H₅] → [vacancy] + In(C₂H₅)₃. With 3 C₂H₅, the In atom has moved 3.3 Å from its site, and is already partly removed. With 3 C₂H₅, a ligand is mainly bonded to a neighbouring In atom. By a learned potential, the surface with 3 C₂H₅ on its In atom and 3 F fewer is metastable by about 1.1 eV.", "r²SCAN+rVV10": 1.99, "HSE06-D3(BJ)": 1.75, "rev-vdW-DF2": 1.68, "RPBE": -0.16, "ωB97M-V": 1.86}, {"member": "H", "note": "[In with 3 H] → [vacancy] + InH₃. With 3 H, a ligand is mainly bonded to a neighbouring In atom. By a learned potential, the surface with 3 H on its In atom and 3 F fewer is metastable by about 1.8 eV.", "r²SCAN+rVV10": 2.68, "HSE06-D3(BJ)": 2.55, "rev-vdW-DF2": 2.35, "RPBE": 1.42, "ωB97M-V": 2.45}, {"member": "HCOO", "note": "[In with 3 HCOO] → [vacancy] + In(HCOO)₃. By a learned potential, the surface with 3 HCOO on its In atom and 3 F fewer is metastable by about 0.7 eV.", "r²SCAN+rVV10": 4.04, "HSE06-D3(BJ)": 3.66, "rev-vdW-DF2": 3.13, "RPBE": 0.95, "ωB97M-V": 3.95}, {"member": "I", "note": "[In with 3 I] → [vacancy] + InI₃. With 3 I, 1 of the surface's own F has gone to a new site, and that state's energy includes this, on which the methods can differ much. By a learned potential, the surface with 3 I on its In atom and 3 F fewer is metastable by about 0.8 eV.", "r²SCAN+rVV10": 2.5, "HSE06-D3(BJ)": 2.17, "rev-vdW-DF2": 1.71, "RPBE": -0.53, "ωB97M-V": 2.31}, {"member": "Me₂amd", "note": "[In with 3 Me₂amd] → [vacancy] + In(Me₂amd)₃. With 3 Me₂amd, the In atom has moved 2.1 Å from its site, and is already partly removed. By a learned potential, the surface with 3 Me₂amd on its In atom and 3 F fewer is metastable by about 0.9 eV. Its own record lists a doubt.", "r²SCAN+rVV10": 3.61, "HSE06-D3(BJ)": 3.36, "rev-vdW-DF2": 2.96, "RPBE": -0.43, "ωB97M-V": 3.7}, {"member": "NMe₂", "note": "[In with 3 NMe₂] → [vacancy] + In(NMe₂)₃. With 3 NMe₂, the In atom has moved 2.3 Å from its site, and is already partly removed. By a learned potential, the surface with 3 NMe₂ on its In atom and 3 F fewer is metastable by about 1.0 eV.", "r²SCAN+rVV10": 4.57, "HSE06-D3(BJ)": 4.11, "rev-vdW-DF2": 3.91, "RPBE": 1.3, "ωB97M-V": 4.51}, {"member": "OCH₃", "note": "[In with 3 OCH₃] → [vacancy] + In(OCH₃)₃.", "r²SCAN+rVV10": 5.24, "HSE06-D3(BJ)": 4.82, "rev-vdW-DF2": 4.25, "RPBE": 2.09, "ωB97M-V": 5.18}, {"member": "OH", "note": "[In with 3 OH] → [vacancy] + In(OH)₃. With 3 OH, 1 OH lies under the surface, and no way there was calculated. So that state's energy isn't that of binding on top.", "r²SCAN+rVV10": 5.38, "HSE06-D3(BJ)": 4.96, "rev-vdW-DF2": 4.41, "RPBE": 2.66, "ωB97M-V": 5.23}, {"member": "OiPr", "note": "[In with 3 OiPr] → [vacancy] + In(OiPr)₃. By a learned potential, the surface with 3 OiPr on its In atom and 3 F fewer is metastable by about 0.6 eV.", "r²SCAN+rVV10": 4.87, "HSE06-D3(BJ)": 4.44, "rev-vdW-DF2": 3.84, "RPBE": 0.81, "ωB97M-V": 4.87}, {"member": "SCH₃", "note": "[In with 3 SCH₃] → [vacancy] + In(SCH₃)₃. With 3 SCH₃, a ligand is mainly bonded to a neighbouring In atom. By a learned potential, the surface with 3 SCH₃ on its In atom and 3 F fewer is metastable by about 0.6 eV.", "r²SCAN+rVV10": 3.63, "HSE06-D3(BJ)": 3.44, "rev-vdW-DF2": 2.98, "RPBE": 0.64, "ωB97M-V": 3.43}, {"member": "acac", "note": "[In with 3 acac] → [vacancy] + In(acac)₃. With 3 acac, 2 of the surface's own F have gone to new sites, and that state's energy includes this, on which the methods can differ much. By a learned potential, the surface with 3 acac on its In atom and 3 F fewer is metastable by about 0.8 eV. Its own record lists a doubt.", "r²SCAN+rVV10": 2.85, "HSE06-D3(BJ)": 2.54, "rev-vdW-DF2": 2.17, "RPBE": -0.99, "ωB97M-V": 2.89}, {"member": "acnac", "note": "[In with 3 acnac] → [vacancy] + In(acnac)₃. With 3 acnac, 3 of the surface's own F have gone to new sites, and that state's energy includes this, on which the methods can differ much. By a learned potential, the surface with 3 acnac on its In atom and 3 F fewer is metastable by about 0.8 eV. Its own record lists a doubt.", "r²SCAN+rVV10": 3.53, "HSE06-D3(BJ)": 3.29, "rev-vdW-DF2": 2.81, "RPBE": -1.21, "ωB97M-V": 3.59}, {"member": "dmae", "note": "[In with 3 dmae] → [vacancy] + In(dmae)₃. With 3 dmae, 1 of the surface's own F has gone to a new site, and that state's energy includes this, on which the methods can differ much. Its own record lists a doubt.", "r²SCAN+rVV10": 4.84, "HSE06-D3(BJ)": 4.55, "rev-vdW-DF2": 3.94, "RPBE": 0.76, "ωB97M-V": 4.85}, {"member": "hfac", "note": "[In with 3 hfac] → [vacancy] + In(hfac)₃. With 3 hfac, the In atom has moved 5.3 Å from its site, and is already partly removed. By a learned potential, the surface with 3 hfac on its In atom and 3 F fewer is metastable by about 0.4 eV. Its own record lists a doubt.", "r²SCAN+rVV10": 2.68, "HSE06-D3(BJ)": 1.51, "rev-vdW-DF2": 1.5, "RPBE": -2.48, "ωB97M-V": 2.53}, {"member": "tfac", "note": "[In with 3 tfac] → [vacancy] + In(tfac)₃. With 3 tfac, the In atom has moved 5.3 Å from its site, and is already partly removed. By a learned potential, the surface with 3 tfac on its In atom and 3 F fewer is metastable by about 0.4 eV. Its own record lists a doubt.", "r²SCAN+rVV10": 2.85, "HSE06-D3(BJ)": 2.11, "rev-vdW-DF2": 1.94, "RPBE": -1.56, "ωB97M-V": 2.77}]}, {"quantity": "the energy of the whole removal from this site, in eV", "methods_and_checks": ["A model of a step in thermal atomic layer etching. Materials and reagents are varied systematically, so this pair needn't be a known or workable etch. Each value is the energy of its equation's right side less the left, so a large positive one is a very unfavourable step. What isn't in square brackets is a gas. Each gas is the one written molecule, though some would condense or form dimers, as those of Al and Ga do strongly. Plane-wave PAW DFT, with no zero-point terms. Learned potentials proposed the structures, r²SCAN+rVV10 converged them, and any other method is a single point on those. RPBE has no dispersion term, so can put a state that dispersion binds, as it does a large adsorbed molecule, far too high. This sort missed our check against the temperatures at which chlorosilanes and TiCl₄ begin to etch fluoride powders, which tests only an order. Over 17 cases, the energy of an atom's whole removal from one flat face in r²SCAN+rVV10 put 28 of 38 like pairs (74%) in the measured order, where the mark was 75% and chance gives 50%. Those cases rest on seven slabs, and no other ligand or sort of surface was tested. With two or more ligands on the atom, one search alone can miss a far lower form. "], "members": [{"member": "Br", "note": "[surface] + 3 HBr → [vacancy] + InBr₃ + 3 HF.", "r²SCAN+rVV10": 2.35, "HSE06-D3(BJ)": 1.6, "rev-vdW-DF2": 1.45, "RPBE": 0.18, "ωB97M-V": 2.12}, {"member": "CF₃COO", "note": "[surface] + 3 CF₃COOH → [vacancy] + In(CF₃COO)₃ + 3 HF.", "r²SCAN+rVV10": 3.46, "HSE06-D3(BJ)": 3.14, "rev-vdW-DF2": 2.69, "RPBE": 1.76, "ωB97M-V": 3.38}, {"member": "CH₃", "note": "[surface] + 3 CH₄ → [vacancy] + In(CH₃)₃ + 3 HF.", "r²SCAN+rVV10": 7.59, "HSE06-D3(BJ)": 6.71, "rev-vdW-DF2": 6.38, "RPBE": 5.13, "ωB97M-V": 7.12}, {"member": "Cl", "note": "[surface] + 3 HCl → [vacancy] + InCl₃ + 3 HF.", "r²SCAN+rVV10": 3.01, "HSE06-D3(BJ)": 2.31, "rev-vdW-DF2": 2.08, "RPBE": 0.81, "ωB97M-V": 2.75}, {"member": "C₂H₅", "note": "[surface] + 3 C₂H₆ → [vacancy] + In(C₂H₅)₃ + 3 HF.", "r²SCAN+rVV10": 7.81, "HSE06-D3(BJ)": 6.94, "rev-vdW-DF2": 6.57, "RPBE": 5.44, "ωB97M-V": 7.37}, {"member": "H", "note": "[surface] + 3 H₂ → [vacancy] + InH₃ + 3 HF.", "r²SCAN+rVV10": 6.18, "HSE06-D3(BJ)": 5.2, "rev-vdW-DF2": 5.1, "RPBE": 3.64, "ωB97M-V": 5.65}, {"member": "HCOO", "note": "[surface] + 3 HCOOH → [vacancy] + In(HCOO)₃ + 3 HF.", "r²SCAN+rVV10": 3.33, "HSE06-D3(BJ)": 3.02, "rev-vdW-DF2": 2.56, "RPBE": 1.63, "ωB97M-V": 3.24}, {"member": "I", "note": "[surface] + 3 HI → [vacancy] + InI₃ + 3 HF.", "r²SCAN+rVV10": 1.97, "HSE06-D3(BJ)": 1.14, "rev-vdW-DF2": 1.08, "RPBE": -0.19, "ωB97M-V": 1.75}, {"member": "Me₂amd", "note": "[surface] + 3 H(Me₂amd) → [vacancy] + In(Me₂amd)₃ + 3 HF. Its own record lists a doubt.", "r²SCAN+rVV10": 4.25, "HSE06-D3(BJ)": 3.69, "rev-vdW-DF2": 3.36, "RPBE": 2.7, "ωB97M-V": 4.08}, {"member": "NMe₂", "note": "[surface] + 3 HNMe₂ → [vacancy] + In(NMe₂)₃ + 3 HF.", "r²SCAN+rVV10": 6.66, "HSE06-D3(BJ)": 6.01, "rev-vdW-DF2": 5.46, "RPBE": 4.62, "ωB97M-V": 6.41}, {"member": "OCH₃", "note": "[surface] + 3 CH₃OH → [vacancy] + In(OCH₃)₃ + 3 HF.", "r²SCAN+rVV10": 5.92, "HSE06-D3(BJ)": 5.41, "rev-vdW-DF2": 4.78, "RPBE": 3.65, "ωB97M-V": 5.75}, {"member": "OH", "note": "[surface] + 3 H₂O → [vacancy] + In(OH)₃ + 3 HF.", "r²SCAN+rVV10": 5.75, "HSE06-D3(BJ)": 5.21, "rev-vdW-DF2": 4.63, "RPBE": 3.39, "ωB97M-V": 5.52}, {"member": "OiPr", "note": "[surface] + 3 iPrOH → [vacancy] + In(OiPr)₃ + 3 HF.", "r²SCAN+rVV10": 5.63, "HSE06-D3(BJ)": 5.15, "rev-vdW-DF2": 4.54, "RPBE": 3.67, "ωB97M-V": 5.48}, {"member": "SCH₃", "note": "[surface] + 3 CH₃SH → [vacancy] + In(SCH₃)₃ + 3 HF.", "r²SCAN+rVV10": 3.85, "HSE06-D3(BJ)": 3.08, "rev-vdW-DF2": 2.81, "RPBE": 1.71, "ωB97M-V": 3.66}, {"member": "acac", "note": "[surface] + 3 Hacac → [vacancy] + In(acac)₃ + 3 HF. Its own record lists a doubt.", "r²SCAN+rVV10": 3.17, "HSE06-D3(BJ)": 2.8, "rev-vdW-DF2": 2.58, "RPBE": 1.84, "ωB97M-V": 2.87}, {"member": "acnac", "note": "[surface] + 3 Hacnac → [vacancy] + In(acnac)₃ + 3 HF. Its own record lists a doubt.", "r²SCAN+rVV10": 3.64, "HSE06-D3(BJ)": 3.21, "rev-vdW-DF2": 2.98, "RPBE": 2.34, "ωB97M-V": 3.37}, {"member": "dmae", "note": "[surface] + 3 Hdmae → [vacancy] + In(dmae)₃ + 3 HF. Its own record lists a doubt.", "r²SCAN+rVV10": 3.91, "HSE06-D3(BJ)": 3.62, "rev-vdW-DF2": 3.11, "RPBE": 3.1, "ωB97M-V": 3.73}, {"member": "hfac", "note": "[surface] + 3 Hhfac → [vacancy] + In(hfac)₃ + 3 HF. Its own record lists a doubt.", "r²SCAN+rVV10": 2.81, "HSE06-D3(BJ)": 2.5, "rev-vdW-DF2": 2.26, "RPBE": 1.61, "ωB97M-V": 2.61}, {"member": "tfac", "note": "[surface] + 3 Htfac → [vacancy] + In(tfac)₃ + 3 HF. Its own record lists a doubt.", "r²SCAN+rVV10": 3.02, "HSE06-D3(BJ)": 2.69, "rev-vdW-DF2": 2.46, "RPBE": 1.85, "ωB97M-V": 2.71}], "agreement": {"margin": 0.03, "all methods but RPBE": {"on_each_member's_sign": {"agree": 19, "disagree": 0}, "on_each_pair's_order": {"agree": 163, "disagree": 5, "too_close_to_tell": 3}}, "all methods": {"on_each_member's_sign": {"agree": 18, "disagree": 1}, "on_each_pair's_order": {"agree": 152, "disagree": 13, "too_close_to_tell": 6}}, "HSE06-D3(BJ) against r²SCAN+rVV10": {"on_each_member's_sign": {"agree": 19, "disagree": 0}, "on_each_pair's_order": {"agree": 165, "disagree": 4, "too_close_to_tell": 2}, "mean_difference": -0.573, "mean_absolute_difference_as_percent_of_the_mean_size": 12.9, "mean_absolute_difference_in_changes_between_members_as_percent_of_their_mean_size": 13.0}, "rev-vdW-DF2 against r²SCAN+rVV10": {"on_each_member's_sign": {"agree": 19, "disagree": 0}, "on_each_pair's_order": {"agree": 167, "disagree": 2, "too_close_to_tell": 2}, "mean_difference": -0.917, "mean_absolute_difference_as_percent_of_the_mean_size": 20.7, "mean_absolute_difference_in_changes_between_members_as_percent_of_their_mean_size": 13.1}, "ωB97M-V against r²SCAN+rVV10": {"on_each_member's_sign": {"agree": 19, "disagree": 0}, "on_each_pair's_order": {"agree": 168, "disagree": 1, "too_close_to_tell": 2}, "mean_difference": -0.249, "mean_absolute_difference_as_percent_of_the_mean_size": 5.6, "mean_absolute_difference_in_changes_between_members_as_percent_of_their_mean_size": 6.5}, "RPBE against r²SCAN+rVV10": {"on_each_member's_sign": {"agree": 18, "disagree": 1}, "on_each_pair's_order": {"agree": 154, "disagree": 11, "too_close_to_tell": 6}, "mean_difference": -1.86, "mean_absolute_difference_as_percent_of_the_mean_size": 42.0, "mean_absolute_difference_in_changes_between_members_as_percent_of_their_mean_size": 28.9}}}, {"quantity": "the energy of the whole removal from the bulk crystal, in eV", "methods_and_checks": ["A model of a step in thermal atomic layer etching. Materials and reagents are varied systematically, so this pair needn't be a known or workable etch. Each value is the energy of its equation's right side less the left, so a large positive one is a very unfavourable step. What isn't in square brackets is a gas. Each gas is the one written molecule, though some would condense or form dimers, as those of Al and Ga do strongly. Plane-wave PAW DFT, with no zero-point terms. Learned potentials proposed the structures, r²SCAN+rVV10 converged them, and any other method is a single point on those. RPBE has no dispersion term, so can put a state that dispersion binds, as it does a large adsorbed molecule, far too high. This sort missed our check against the temperatures at which chlorosilanes and TiCl₄ begin to etch fluoride powders, which tests only an order. Over 17 cases, the energy of an atom's whole removal from one flat face in r²SCAN+rVV10 put 28 of 38 like pairs (74%) in the measured order, where the mark was 75% and chance gives 50%. Those cases rest on seven slabs, and no other ligand or sort of surface was tested. With two or more ligands on the atom, one search alone can miss a far lower form. "], "members": [{"member": "Br", "note": "[In's share of the crystal] + 3 HBr → InBr₃ + 3 HF.", "r²SCAN+rVV10": 1.16, "HSE06-D3(BJ)": 0.52, "rev-vdW-DF2": 0.54, "RPBE": -0.37, "ωB97M-V": 0.95}, {"member": "CF₃COO", "note": "[In's share of the crystal] + 3 CF₃COOH → In(CF₃COO)₃ + 3 HF.", "r²SCAN+rVV10": 2.27, "HSE06-D3(BJ)": 2.06, "rev-vdW-DF2": 1.78, "RPBE": 1.21, "ωB97M-V": 2.21}, {"member": "CH₃", "note": "[In's share of the crystal] + 3 CH₄ → In(CH₃)₃ + 3 HF.", "r²SCAN+rVV10": 6.4, "HSE06-D3(BJ)": 5.63, "rev-vdW-DF2": 5.47, "RPBE": 4.58, "ωB97M-V": 5.95}, {"member": "Cl", "note": "[In's share of the crystal] + 3 HCl → InCl₃ + 3 HF.", "r²SCAN+rVV10": 1.82, "HSE06-D3(BJ)": 1.23, "rev-vdW-DF2": 1.17, "RPBE": 0.26, "ωB97M-V": 1.59}, {"member": "C₂H₅", "note": "[In's share of the crystal] + 3 C₂H₆ → In(C₂H₅)₃ + 3 HF.", "r²SCAN+rVV10": 6.62, "HSE06-D3(BJ)": 5.86, "rev-vdW-DF2": 5.66, "RPBE": 4.89, "ωB97M-V": 6.21}, {"member": "H", "note": "[In's share of the crystal] + 3 H₂ → InH₃ + 3 HF.", "r²SCAN+rVV10": 4.99, "HSE06-D3(BJ)": 4.12, "rev-vdW-DF2": 4.19, "RPBE": 3.1, "ωB97M-V": 4.48}, {"member": "HCOO", "note": "[In's share of the crystal] + 3 HCOOH → In(HCOO)₃ + 3 HF.", "r²SCAN+rVV10": 2.14, "HSE06-D3(BJ)": 1.94, "rev-vdW-DF2": 1.65, "RPBE": 1.09, "ωB97M-V": 2.08}, {"member": "I", "note": "[In's share of the crystal] + 3 HI → InI₃ + 3 HF.", "r²SCAN+rVV10": 0.78, "HSE06-D3(BJ)": 0.06, "rev-vdW-DF2": 0.17, "RPBE": -0.73, "ωB97M-V": 0.59}, {"member": "Me₂amd", "note": "[In's share of the crystal] + 3 H(Me₂amd) → In(Me₂amd)₃ + 3 HF. Its own record lists a doubt.", "r²SCAN+rVV10": 3.06, "HSE06-D3(BJ)": 2.61, "rev-vdW-DF2": 2.45, "RPBE": 2.15, "ωB97M-V": 2.91}, {"member": "NMe₂", "note": "[In's share of the crystal] + 3 HNMe₂ → In(NMe₂)₃ + 3 HF.", "r²SCAN+rVV10": 5.47, "HSE06-D3(BJ)": 4.93, "rev-vdW-DF2": 4.55, "RPBE": 4.07, "ωB97M-V": 5.25}, {"member": "OCH₃", "note": "[In's share of the crystal] + 3 CH₃OH → In(OCH₃)₃ + 3 HF.", "r²SCAN+rVV10": 4.73, "HSE06-D3(BJ)": 4.33, "rev-vdW-DF2": 3.87, "RPBE": 3.11, "ωB97M-V": 4.59}, {"member": "OH", "note": "[In's share of the crystal] + 3 H₂O → In(OH)₃ + 3 HF.", "r²SCAN+rVV10": 4.56, "HSE06-D3(BJ)": 4.13, "rev-vdW-DF2": 3.72, "RPBE": 2.84, "ωB97M-V": 4.36}, {"member": "OiPr", "note": "[In's share of the crystal] + 3 iPrOH → In(OiPr)₃ + 3 HF.", "r²SCAN+rVV10": 4.44, "HSE06-D3(BJ)": 4.07, "rev-vdW-DF2": 3.63, "RPBE": 3.13, "ωB97M-V": 4.31}, {"member": "SCH₃", "note": "[In's share of the crystal] + 3 CH₃SH → In(SCH₃)₃ + 3 HF.", "r²SCAN+rVV10": 2.66, "HSE06-D3(BJ)": 2.0, "rev-vdW-DF2": 1.9, "RPBE": 1.17, "ωB97M-V": 2.49}, {"member": "acac", "note": "[In's share of the crystal] + 3 Hacac → In(acac)₃ + 3 HF. Its own record lists a doubt.", "r²SCAN+rVV10": 1.98, "HSE06-D3(BJ)": 1.72, "rev-vdW-DF2": 1.67, "RPBE": 1.3, "ωB97M-V": 1.7}, {"member": "acnac", "note": "[In's share of the crystal] + 3 Hacnac → In(acnac)₃ + 3 HF. Its own record lists a doubt.", "r²SCAN+rVV10": 2.45, "HSE06-D3(BJ)": 2.13, "rev-vdW-DF2": 2.07, "RPBE": 1.8, "ωB97M-V": 2.2}, {"member": "dmae", "note": "[In's share of the crystal] + 3 Hdmae → In(dmae)₃ + 3 HF. Its own record lists a doubt.", "r²SCAN+rVV10": 2.72, "HSE06-D3(BJ)": 2.54, "rev-vdW-DF2": 2.2, "RPBE": 2.55, "ωB97M-V": 2.57}, {"member": "hfac", "note": "[In's share of the crystal] + 3 Hhfac → In(hfac)₃ + 3 HF. Its own record lists a doubt.", "r²SCAN+rVV10": 1.62, "HSE06-D3(BJ)": 1.42, "rev-vdW-DF2": 1.35, "RPBE": 1.07, "ωB97M-V": 1.45}, {"member": "tfac", "note": "[In's share of the crystal] + 3 Htfac → In(tfac)₃ + 3 HF. Its own record lists a doubt.", "r²SCAN+rVV10": 1.83, "HSE06-D3(BJ)": 1.61, "rev-vdW-DF2": 1.55, "RPBE": 1.3, "ωB97M-V": 1.55}], "agreement": {"margin": 0.03, "all methods but RPBE": {"on_each_member's_sign": {"agree": 19, "disagree": 0}, "on_each_pair's_order": {"agree": 163, "disagree": 5, "too_close_to_tell": 3}}, "all methods": {"on_each_member's_sign": {"agree": 17, "disagree": 2}, "on_each_pair's_order": {"agree": 152, "disagree": 13, "too_close_to_tell": 6}}, "HSE06-D3(BJ) against r²SCAN+rVV10": {"on_each_member's_sign": {"agree": 19, "disagree": 0}, "on_each_pair's_order": {"agree": 165, "disagree": 4, "too_close_to_tell": 2}, "mean_difference": -0.463, "mean_absolute_difference_as_percent_of_the_mean_size": 14.2, "mean_absolute_difference_in_changes_between_members_as_percent_of_their_mean_size": 13.0}, "rev-vdW-DF2 against r²SCAN+rVV10": {"on_each_member's_sign": {"agree": 19, "disagree": 0}, "on_each_pair's_order": {"agree": 167, "disagree": 2, "too_close_to_tell": 2}, "mean_difference": -0.637, "mean_absolute_difference_as_percent_of_the_mean_size": 19.6, "mean_absolute_difference_in_changes_between_members_as_percent_of_their_mean_size": 13.1}, "ωB97M-V against r²SCAN+rVV10": {"on_each_member's_sign": {"agree": 19, "disagree": 0}, "on_each_pair's_order": {"agree": 168, "disagree": 1, "too_close_to_tell": 2}, "mean_difference": -0.224, "mean_absolute_difference_as_percent_of_the_mean_size": 6.9, "mean_absolute_difference_in_changes_between_members_as_percent_of_their_mean_size": 6.5}, "RPBE against r²SCAN+rVV10": {"on_each_member's_sign": {"agree": 17, "disagree": 2}, "on_each_pair's_order": {"agree": 154, "disagree": 11, "too_close_to_tell": 6}, "mean_difference": -1.22, "mean_absolute_difference_as_percent_of_the_mean_size": 37.6, "mean_absolute_difference_in_changes_between_members_as_percent_of_their_mean_size": 28.9}}}]}